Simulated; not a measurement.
{"formula": "Sb2Se3", "space_group": "Pnma", "property": "the gap and the moments in a hybrid functional", "method": {"name": "a hybrid functional, starting from the crystal as relaxed in r²SCAN+rVV10", "program": "dft", "settings": {"hybrid": "r2SCANh"}, "run_in": "r²SCANh", "as_run": ["The DFT code calculated the crystal as relaxed in r²SCAN+rVV10, with no atom moved, in r²SCANh, which has 10% exact exchange at every range, with the rest of exchange and correlation from r²SCAN."], "in_general": "Bands and any moments are made self-consistent in the hybrid from the ground state's magnetic order, with atoms held and without spin–orbit coupling. The less a crystal screens, the more exact exchange it needs. In our tests against 125 nonmagnetic solids' measured gaps, HSE06 was mostly nearer where PBE0 gave under 5 eV, which averaged 0.5 too wide. PBE0 was nearer above. Beyond 6.5 eV both fell short. The DFT code gives the levels and the moments, and our own scripts find the band edges among them."}, "notes": ["The DFT code calculated the crystal as relaxed in r²SCAN+rVV10, with no atom moved, in r²SCANh, which has 10% exact exchange at every range, with the rest of exchange and correlation from r²SCAN."], "values": {"band_gap_by_r²SCANh_in_eV": 1.5}, "structure": {"cell": {"a": 12.01, "b": 3.989, "c": 11.599}, "sites": [["Sb", "4c", 0.0302, 0.25, 0.1708], ["Sb", "4c", 0.3551, 0.25, 0.9615], ["Se", "4c", 0.053, 0.25, 0.6287], ["Se", "4c", 0.2105, 0.25, 0.306], ["Se", "4c", 0.372, 0.25, 0.5541]], "relaxed_in": "r²SCAN+rVV10", "starting_structure": "a measured one from the Crystallography Open Database"}, "notes_on_the_results": {"notes": ["Band gap (r²SCANh): 1.50 eV, indirect, from a point near k = (0, 0, 0.18) to a point near k = (0, 0, 0.33). At their nearest, the two edges' k-points lie 0.08 Å⁻¹ apart. The least direct gap is 1.53 eV, at a point near k = (0, 0, 0.22). r²SCAN+rVV10's own gap is 1.11 eV, and its least direct gap is 1.14 eV. Here k is in the reciprocal axes of the conventional cell."]}, "run_times": {"this_calculation": ["r²SCANh single point with band energies (20 atoms, 32 k-points, bands at 4 k-points): 7.0 min on 32 vCPUs (Intel Xeon)."]}}